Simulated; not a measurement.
{"formula": "As2Se2S", "space_group": "R3m", "property": "Pockels effect", "method": {"name": "r²SCAN perturbation theory for χ⁽²⁾, the Raman tensors and the Born charges, and r²SCAN+rVV10 finite displacements for the vibrations at Γ, in a clamped cell at 0 K and at low optical frequency", "program": "The DFT code, with our own scripts for combining those by Veithen, Gonze and Ghosez's formula", "known_error": "In our tests of χ⁽²⁾, from which the electrons' part follows, on CdTe, ZnGeP₂, GaAs and ZnO, whose gaps in r²SCAN are under 1.5 eV, the largest entries were 1.2, 1.2, 1.35 and 3.2 times those measured with infrared light (ZnO's by Zu et al., arXiv:2304.14532), and a smaller entry was far rougher."}, "notes": ["The electrons' response keeps r²SCAN's own gap, which is about 0.8 eV on its k-mesh, though a mesh can miss the band edges. The electrons' part of r doesn't rest on the vibrations, and is given for its own best directions."], "caution": "The crystal's structure or ground state is in some doubt; see the notes after the results.", "structure": {"cell": {"a": 3.719, "c": 27.732}, "sites": [["As", "3a", 0, 0, 0], ["As", "3a", 0, 0, 0.2053], ["Se", "3a", 0, 0, 0.3865], ["Se", "3a", 0, 0, 0.602], ["S", "3a", 0, 0, 0.8248]], "relaxed_in": "r²SCAN+rVV10", "starting_structure": "a calculated one from the Open Quantum Materials Database"}, "values": {"largest_r_pm_per_V": null, "largest_n3r_pm_per_V": null, "largest_n3r_over_the_permittivity_along_the_field_pm_per_V": null, "largest_electrons_part_pm_per_V": 3.35, "refractive_indices_for_light_polarised": {"across c": 5.515, "along c": 3.592}}, "measured": ["Measured on As40S20Se40 (amorphous): refractive index 2.7 (at 1550 nm)."], "ground_state": {"method": "r²SCAN+rVV10", "program": "dft", "energy_above_hull_meV_per_atom": 79, "magnetic_order": "none"}, "notes_on_the_results": {"notes": ["No r is given. A vibration at Γ is imaginary, at 63i cm⁻¹, so in r²SCAN+rVV10 the crystal would distort, unless zero-point motion or heat holds it. The ions' response is given only at a minimum. That vibration's kinetic energy is 57% As, 28% Se and 15% S. Moving the atoms along the vibration at 63i cm⁻¹ would lower the space group to Cm, or further, depending on how its components are combined.", "The remaining notes are on the crystal's structure and ground state.", "Another structure of this formula, one from our own calculations in space group P1, lies 77 meV per atom below the crystal.", "At its size, the gap in r²SCAN+rVV10 is typically 20 to 40% too narrow, by our tests, and can be under half the real one."]}, "run_times": {"this_property": ["r²SCAN DFPT Raman tensors and χ⁽²⁾ with their ground state (5 atoms, 6×6×6 k-mesh, 18×18×18 k-mesh for the density and further k-points of its own for the field's response): 3.4 min on 16 vCPUs (AMD EPYC).", "r²SCAN+rVV10 finite-difference Γ-point phonons with their ground state (5 atoms, 338 k-points): 25 s on 16 vCPUs (AMD EPYC).", "r²SCAN DFPT permittivity and Born charges with their ground state (5 atoms, 338 k-points, 1,728-point k-mesh for the density and further k-points of its own for the field's response): 39 s on 16 vCPUs (AMD EPYC).", "Together these used 71 vCPU-minutes."]}}